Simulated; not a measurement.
{"formula": "BaCaNiGa", "space_group": "R3m", "property": "relaxed structure and formation energy", "method": {"name": "r²SCAN+rVV10", "program": "dft", "known_error": "On layered crystals in our tests, it missed measured formation enthalpies by 0.08 eV per atom and volumes by 1.9% on average. Its competing phases and elements may have used any of our builds. Put on one zero, their energies agreed within 0.13 meV per atom in nine of ten, but about one magnetic run in fifty ended in another state."}, "notes": ["A learned potential took the relaxation's first steps, and DFT finished it. No distortion of lower symmetry was looked for, except any that an order of spins or orbitals brings, so the crystal may be unstable against one.", "The hull is built from a list of measured and predicted phases of these elements, in the same method. Most of those were relaxed by a learned potential and then loosely by DFT, which in a few left the potential's cell as it was.", "In our tests the cohesive energies of 22 transition metals missed by 0.4 eV per atom on average, and a compound carries its elements' errors in proportion.", "The states at the Fermi level are averaged over about 0.1 eV.", "Our list of phases has no other structure of this formula, so none was compared."], "caution": "Some of these results are doubtful; see the notes after them.", "values": {"formation_energy_eV_per_atom": -0.259, "energy_above_hull_meV_per_atom": 90, "cohesive_energy_eV_per_atom": 3.35, "band_gap_eV": 0.0, "states_at_fermi_level_per_eV_per_atom": 0.93, "unenhanced_sommerfeld_coefficient_mJ_per_K2_per_mol_of_atoms": 2.19, "density_g_per_cm3": 4.12, "volume_Å3_per_atom": 30.78, "magnetic_order": "antiferromagnetic", "kind_of_order_is_decided_in_this_method": true, "net_moment_μB_per_formula_unit": 0.0, "dimensions_of_bonding": 2, "is_polar": true, "nearest_neighbours_Å": {"Ni–Ga": 2.43, "Ca–Ga": 3.04, "Ba–Ni": 3.32}, "neighbours": {"Ba": "3 Ni at 3.32 Å, 3 Ga at 3.33 Å, 1 Ca at 4.09 Å and 6 Ba at 4.22 Å", "Ca": "3 Ga at 3.04 Å and 3 Ni at 3.05 Å", "Ni": "3 Ga at 2.43 Å, 3 Ca at 3.05 Å and 3 Ba at 3.32 Å", "Ga": "3 Ni at 2.43 Å, 3 Ca at 3.04 Å and 3 Ba at 3.33 Å"}, "lowest_mixture_of_other_formulas": [{"formula": "Ca3Ni4Ga4", "space_group": "I-43m", "share_of_atoms": 0.458, "formation_energy_eV_per_atom": -0.502, "structure_is_from": "the Materials Project"}, {"formula": "Ca3Ni2Ga2", "space_group": "Pbcm", "share_of_atoms": 0.292, "formation_energy_eV_per_atom": -0.406, "structure_is_by_analogy": true}, {"formula": "Ba", "share_of_atoms": 0.25}], "energy_above_that_mixture_meV_per_atom": 90}, "structure": {"cell": {"a": 4.217, "c": 23.981}, "sites": [["Ba", "3a", 0, 0, 0], ["Ca", "3a", 0, 0, 0.1707], ["Ni", "3a", 0, 0, 0.4275], ["Ga", "3a", 0, 0, 0.7615]], "relaxed_in": "r²SCAN+rVV10", "before_relaxation": {"source": "a calculated one from the Alexandria database", "space_group": "R3m", "cell": {"a": 4.305, "c": 23.72}, "sites": [["Ba", "3a", 0, 0, 0], ["Ca", "3a", 0, 0, 0.1702], ["Ni", "3a", 0, 0, 0.4279], ["Ga", "3a", 0, 0, 0.7618]]}}, "notes_on_the_results": {"notes": ["The strongest bonds, judged by their lengths, form layers, and the shortest contact between those is Ba–Ca at 4.60 Å.", "The formation energy is relative to bcc Ba, fcc Ca, ferromagnetic fcc Ni and α-Ga.", "Only some starts reach its moments, and DFT often gives such a metal moments that the real one lacks, so this one's may not be real.", "In its magnetic order, a distortion strains the crystal by up to 2.8% and shifts atoms by up to 0.07 Å, which is averaged out in the structure that is given."]}, "run_times": {"relaxation_and_ground_state": ["The learned potential PET-OMat, first guess at the structure, which DFT may not use (4 atoms): 8 s on 4 vCPUs (AMD EPYC).", "r²SCAN+rVV10 single point, 6 runs: from 8 s (4 atoms, 338 k-points, light settings) to 25 s (8 atoms, 169 k-points, spin-polarised, light settings) on 4 vCPUs (AMD EPYC), summing to 97 s.", "r²SCAN+rVV10 single point, 3 runs (8 atoms, 196 k-points, spin-polarised, light settings): 18 to 24 s each on 16 vCPUs (AMD EPYC), summing to 64 s.", "r²SCAN+rVV10 relaxation, 4 runs: from 34 s (4 atoms, 392 k-points, spin-polarised, 7 steps) to 3.8 min (8 atoms, 1,024 k-points, spin-polarised, 10 steps) on 16 vCPUs (AMD EPYC), summing to 6.5 min.", "r²SCAN+rVV10 relaxation (4 atoms, 392 k-points, 6 steps): 23 s on 4 vCPUs (AMD EPYC).", "r²SCAN+rVV10 single point with band energies (8 atoms, 1,024 k-points, bands at 261 k-points, spin-polarised): 1.8 min on 16 vCPUs (AMD EPYC).", "Together these used 2.6 vCPU-hours."]}}